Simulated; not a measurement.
{"formula": "Cs2RbTlO3", "space_group": "C2/m", "property": "band gap", "method": {"name": "HSE06, without phonons or spin–orbit coupling, but for the values that name the coupling", "program": "dft", "known_error": "In our tests on 150 semiconductors to which it gave 1 to 4 eV, HSE06 missed the measured gap by 0.3 eV on average, and was up to about 1 eV too narrow in ionic ones."}, "notes": ["HSE06's band edges were sought on its k-mesh, at points where the ground state's bands lie at or near their edges, and where its own levels pointed to a narrower gap. So a place that symmetry doesn't fix is usually taken from those bands, and is only rough.", "The change that spin–orbit coupling makes to the gap is from HSE06 made self-consistent with it.", "Coordinates of k are in the reciprocal axes of the conventional cell."], "structure": {"cell": {"a": 8.043, "b": 12.088, "c": 7.105, "beta": 101.2}, "sites": [["Cs", "4g", 0, 0.1898, 0], ["Cs", "4i", 0.3695, 0, 0.167], ["Rb", "4h", 0, 0.2477, 0.5], ["Tl", "4i", 0.1874, 0, 0.6421], ["O", "4i", 0.0827, 0, 0.327], ["O", "8j", 0.1911, 0.3521, 0.2436]], "relaxed_in": "r²SCAN+rVV10", "starting_structure": "a calculated one, made by putting other elements into a structure from the Materials Project or the Crystallography Open Database and relaxing it with the learned potential PET-OMat"}, "values": {"band_gap_eV": 3.02, "gap_type": "indirect", "valence_top_at": "near k = (0.6, 0.33, −0.4)", "conduction_bottom_at": "Γ", "least_direct_gap_eV": 3.07, "least_direct_gap_at": "Γ", "band_gap_with_spin_orbit_eV": 3.02, "least_direct_gap_with_spin_orbit_eV": 3.08}, "ground_state": {"method": "r²SCAN+rVV10", "program": "dft", "energy_above_hull_meV_per_atom": 14, "band_gap_eV": 2.07, "band_gap_with_spin_orbit_eV": 2.06, "magnetic_order": "none"}, "run_times": {"this_property": ["HSE06 single point with band energies, 2 runs (14 atoms): 14 s (12 k-points, bands at 2 k-points) and 15 s (30 k-points, bands at 4 k-points) on 16 vCPUs.", "HSE06+SOC single point with band energies (14 atoms, 12 k-points, bands at 2 k-points): 54 s on 16 vCPUs (AMD EPYC).", "Together these used 22 vCPU-minutes."]}}